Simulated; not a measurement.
{"formula": "Rb2InI3", "space_group": "C2/m", "property": "Bader charges", "method": {"name": "r²SCAN+rVV10, with Bader's analysis of the density", "program": "our DFT code", "known_error": "In our tests on over 100 crystals, our DFT code's and VASP's mean charges of an element differed by 0.01 e in the median, and by about 0.3 e at most, in perchlorates, where our DFT code's match a calculation with all the electrons."}, "notes": ["A Bader charge is not an oxidation state: in a salt it's usually smaller, and in an alloy it also counts how the atoms share the space.", "Our own script averages the atoms' charges, and gives any maximum of the density on a bond between two like atoms of a non-metal or metalloid to those atoms.", "The values leave out spin–orbit coupling.", "The remaining notes are on the crystal's structure and ground state.", "The gap of a halide in r²SCAN+rVV10 is typically 25 to 35% too narrow, by our tests."], "values": {"mean_charges_e": {"Rb": 0.82, "In": 0.64, "I": -0.76}, "mean_basin_volumes_Å3": {"Rb": 30.4, "In": 34.1, "I": 59.9}}, "structure": {"cell": {"a": 8.784, "b": 15.223, "c": 8.796, "beta": 109.48}, "sites": [["Rb", "2a", 0, 0, 0], ["Rb", "2d", 0, 0.5, 0.5], ["Rb", "4g", 0, 0.3353, 0], ["In", "4h", 0, 0.1675, 0.5], ["I", "4i", 0.2387, 0, 0.7398], ["I", "8j", 0.249, 0.1706, 0.2589]], "relaxed_in": "r²SCAN+rVV10", "starting_structure": "a calculated one from the Alexandria database"}, "ground_state": {"method": "r²SCAN+rVV10", "program": "our DFT code", "energy_above_hull_meV_per_atom": 31, "magnetic_order": "none"}, "run_times": {"this_property": ["Our DFT code, r²SCAN+rVV10 single point with Bader charges (12 atoms, 80 k-points): 19 s on 16 vCPUs (Intel Xeon)."]}}